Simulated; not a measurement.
{"formula": "Sr2BiAlS5", "space_group": "Cmc2_1", "property": "refractive index and optical absorption", "method": {"name": "r²SCAN with spin–orbit coupling, by independent particles, with the shift that would give HSE06's gap without the coupling, and without excitons, local fields or phonons", "program": "dft", "known_error": "In our tests it missed 15 measured gaps of compounds of Tl, Pb or Bi by 0.4 eV on average, mostly too low, and eight refractive indices were 4% too high."}, "notes": ["Each transition is smeared by 0.1 eV, which limits how well an onset is placed.", "The remaining notes are on the crystal's structure and ground state.", "Without spin–orbit coupling, the gap in r²SCAN of a compound of Pb, Bi or Po can be far wider than the real one, as it is in PbTe and Bi₂Te₃.", "With spin–orbit coupling a gap in r²SCAN is usually too narrow, so it needn't be nearer the real one than the gap without."], "structure": {"cell": {"a": 3.971, "b": 17.741, "c": 12.581}, "sites": [["Sr", "4a", 0, 0.1115, 0], ["Sr", "4a", 0, 0.1262, 0.3504], ["Bi", "4a", 0, 0.2032, 0.646], ["Al", "4a", 0, 0.4505, 0.263], ["S", "4a", 0, 0.0245, 0.6716], ["S", "4a", 0, 0.2867, 0.9951], ["S", "4a", 0, 0.3271, 0.31], ["S", "4a", 0, 0.3484, 0.6729], ["S", "4a", 0, 0.4919, 0.9184]], "relaxed_in": "r²SCAN", "starting_structure": "a calculated one from the Alexandria database"}, "values": {"refractive_index_at_long_wavelengths": 2.52, "electronic_permittivity": 6.37, "refractive_index_at_589_nm": 2.79, "refractive_index_at_589_nm_by_polarisation": {"along a": 2.87, "along b": 2.75, "along c": 2.76}, "birefringence_at_long_wavelengths": 0.077, "birefringence_at_589_nm": 0.127, "abbe_number": null, "onset_of_direct_absorption_at_1_per_μm_eV": 2.44, "onset_above_band_gap_eV": 0.17, "onset_of_direct_absorption_at_10_per_μm_eV": 2.7, "direct_absorption_at_589_nm_per_μm": 0, "efficiency_of_an_ideal_solar_cell_0.5_μm_thick_by_direct_absorption_percent": 12.5}, "ground_state": {"method": "r²SCAN", "program": "dft", "energy_above_hull_meV_per_atom": 12, "magnetic_order": "none"}, "notes_on_the_results": {"notes": ["Every transition is moved up by 0.39 eV, which without the coupling would make the least direct gap 2.98 eV, as in HSE06. The coupling narrows r²SCAN's least direct gap by 0.55 eV, to 2.05 eV, which the shift makes 2.44 eV. It narrows r²SCAN's band gap by 0.55 eV, and the same change turns the 2.82 eV in HSE06 into 2.27 eV.", "All polarisations reach 1 per μm together, at 2.44 eV.", "Up to 9 eV, the mean ε₂, smoothed by 0.1 eV, has peaks of 7.5 at 5.4 eV and 7.3 at 6.8 eV.", "The mean index rises by 0.4034 from 656 to 486 nm, for an Abbe number of 4.5, which doesn't count, since the crystal absorbs at or near those wavelengths.", "Sunlight (AM1.5G) offers 9.5 mA/cm² above the band gap of 2.27 eV, of which a film 500 nm thick on a mirror, with no reflection at its front, absorbs 6.9 by direct transitions. With only the radiative loss of a perfect absorber with that gap, a film's efficiency would be 12.5%.", "Without the coupling, by the same functional and shift, absorption would reach 1 per μm at 3.02 eV, which is 0.20 eV above its band gap of 2.82 eV; the spread between polarisations would be 0.39 eV; the index at 589 nm would be 2.65; the Abbe number would be 10.7; a film's efficiency would be 4.0%."]}, "run_times": {"this_property": ["r²SCAN single point (18 atoms, 24 k-points): 16 s on 4 vCPUs (AMD EPYC).", "HSE06 single point with band energies (18 atoms, 24 k-points, bands at 5 k-points): 39 s on 16 vCPUs (AMD EPYC).", "r²SCAN+SOC single point with band energies (18 atoms, 24 k-points, with a search for the band edges over many further k-points): 28 s on 16 vCPUs (AMD EPYC).", "r²SCAN+SOC single point with independent-particle optics (18 atoms, 81 k-points, 2,187-point k-mesh for the optics, 338 bands): 31 min on 16 vCPUs (AMD EPYC).", "r²SCAN single point with independent-particle optics (18 atoms, 81 k-points, 2,187-point k-mesh for the optics, 169 bands): 2.8 min on 16 vCPUs (AMD EPYC).", "r²SCAN single point with independent-particle optics (18 atoms, 81 k-points, 169 bands, k·p interpolation between the k-points): 2.0 min on 4 vCPUs (AMD EPYC).", "Together these used 9.5 vCPU-hours."]}}